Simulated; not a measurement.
{"formula": "Sr2CuIn3", "space_group": "Cm", "property": "Bader charges", "method": {"name": "r²SCAN, with Bader's analysis of the density", "program": "our DFT code", "known_error": "In our tests on over 100 crystals, our DFT code's and VASP's mean charges of an element differed by 0.01 e in the median, and by about 0.3 e at most, in perchlorates, where our DFT code's match a calculation with all the electrons."}, "notes": ["Sites are numbered by element in the order of the structure's list, and are given only where an element's atoms differ by 0.05 e or more.", "A Bader charge is not an oxidation state: in a salt it's usually smaller, and in an alloy it also counts how the atoms share the space.", "Our own script averages the atoms' charges, and gives any maximum of the density on a bond between two like atoms of a non-metal or metalloid to those atoms.", "Electrons between the atoms, as in an electride, count as an atom's unless the density has a maximum there."], "structure": {"cell": {"a": 11.567, "b": 4.854, "c": 7.961, "beta": 132.49}, "sites": [["Sr", "2a", 0, 0, 0], ["Sr", "2a", 0.0992, 0, 0.5945], ["Cu", "2a", 0.381, 0, 0.5647], ["In", "2a", 0.3837, 0, 0.2056], ["In", "2a", 0.6889, 0, 0.9803], ["In", "2a", 0.7297, 0, 0.4128]], "relaxed_in": "r²SCAN", "starting_structure": "a calculated one, made by putting other elements into a structure from the Materials Project or the Crystallography Open Database and relaxing it with the learned potential PET-OMat"}, "values": {"mean_charges_e": {"Sr": 1.33, "Cu": -0.66, "In": -0.67}, "charges_of_unlike_sites_e": {"In1": -0.65, "In2": -0.75, "In3": -0.6}, "mean_basin_volumes_Å3": {"Sr": 21.0, "Cu": 24.1, "In": 32.9}}, "ground_state": {"method": "r²SCAN", "program": "our DFT code", "energy_above_hull_meV_per_atom": 50, "magnetic_order": "none"}, "run_times": {"this_property": ["Our DFT code, r²SCAN single point with Bader charges (6 atoms, 560 k-points): 50 s on 4 vCPUs (AMD EPYC)."]}}